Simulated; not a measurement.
{"subject": "Segregation of P in place of Ni to the Σ11 (113)[1-10] symmetric tilt boundary of NiSi2 (fluorite)", "series": ["Guests in place of Ni at the Σ11 (113)[1-10] symmetric tilt boundary of NiSi2 (fluorite), in which the guest changes", "P in place of Ni at the grain boundaries of NiSi2 (fluorite), in which the boundary changes"], "method": "Plane-wave PAW r²SCAN, at a cutoff of 480 eV, with no spin–orbit coupling, zero-point energy or entropy. The periodic cell has 126 sites and one guest for every 0.72 nm² of the boundary, 8.5 Å from its images. Its size is fixed, and its second boundary, whose atoms are held, is 11.7 Å away. The learned potential PET-MAD proposed forms at the boundary from 29 starts. r²SCAN relaxed 6 of those forms, mostly the likeliest to be lowest. The perfect crystal, in a cell of 96 sites, was searched likewise. Throughout, the perfect crystal included, the guest replaces one Ni atom. It may prefer another sort of site, which isn't compared here. A guest beside a vacancy wasn't tried, and a large one may lie lower there. Relaxations ran to 0.015 eV/Å, looser than the program's default, on 5 k-points with a Gaussian smearing of 0.25 eV. Each energy is a single point on 35 k-points, at a smearing of 0.15 eV, with a search for lower electronic states, extrapolated to no smearing. In those the program solves a few k-points and interpolates to the rest, which isn't its default, and the search's trials take a coarser mesh. The other cells' meshes are about as dense. The other methods are such single points on r²SCAN's lowest structures, scaled to their own volume of NiSi2: PBEsol (360 eV, lengths × 1.0007) and RPBE (360 eV, lengths × 1.0174). Neighbours are an element's atoms up to 1.25 times as far as its nearest. A segregation energy is a form's energy less that of the guest's lowest form in the perfect crystal, so a negative one means that the boundary binds it. Whether the guest would dissolve or precipitate isn't tested.", "known_errors": "In our tests on 6 cases in conducting compounds, twice the area moved the lowest segregation energy by 0.03 eV on average (3% of the mean size, and at most 0.05 eV), and the change in the work of separation by 0.02 eV on average (2% of the mean size, and at most 0.03 eV). Harder searches on other potentials found a form over 0.05 eV lower, in the bulk or at the boundary, in 1 of 20 random cases, and on the faces in 1 of 20. The wider cells were of NiAl, RuAl and TiN, the searches were in those, ZrN and TaN, and neither had a silicide or an antisite. ", "lab_check": "Too few measurements could be compared to pass or fail our segregation energies in conducting compounds. Against the only one, a loosely measured free energy in NiAl, r²SCAN bound the guest too strongly, by 438% of the measured size.", "clean_boundary": {"method": "r²SCAN", "crystal": "fluorite", "sigma": 11, "disorientation_deg": 50.48, "energy_J_m2": 0.734, "excess_volume_A": 0.31, "work_of_separation_J_m2": 2.15, "roomiest_hole_radius_A": 2.31, "roomiest_hole_radius_in_the_bulk_A": 2.33, "repeat_in_coincidence_cells": 1, "found_by": "A search of 2,707 trials on interatomic potentials, ranked by the learned PET-MAD, varied the grains' slide, the boundary's number of atoms and its repeat, at the crystal's composition. r²SCAN relaxed the lowest candidates, and this is the lowest of those that ended soundly, or the simplest that ties with it.", "parted_faces": "That work of separation is to the faces that its cut leaves. "}, "in_the_perfect_crystal": [{"form": "in place of Ni", "r²SCAN": {"site_without_the_guest": {"neighbours": "8 Si at a mean 2.33 Å", "Voronoi_volume_A3": 11.0}, "guest_to_neighbours_A": {"Si": [2.44, 2.44, 2.44, 2.44, 2.44, 2.44, 2.44, 2.44]}, "guest_Voronoi_volume_A3": 12.5, "largest_move_of_the_host_A": 0.11, "guest_Bader_charge_e": -1.25}}], "at_the_boundary": [{"form": "in place of Ni, 1.9 Å from the plane", "such_places_per_nm2": 8.31, "r²SCAN": {"site_without_the_guest": {"neighbours": "7 Si at a mean 2.31 Å", "Voronoi_volume_A3": 11.8}, "guest_off_that_site_A": 0.38, "guest_to_neighbours_A": {"Si": [2.29, 2.31, 2.31, 2.33, 2.43]}, "guest_Voronoi_volume_A3": 14.9, "largest_move_of_the_host_A": 0.81, "guest_Bader_charge_e": -1.64, "segregation_energy_eV": -1.52}}, {"form": "in place of Ni, on the plane (the roomiest site)", "such_places_per_nm2": 4.16, "r²SCAN": {"site_without_the_guest": {"neighbours": "8 Si at a mean 2.41 Å", "Voronoi_volume_A3": 12.5}, "guest_off_that_site_A": 0.79, "guest_to_neighbours_A": {"Si": [2.22, 2.38, 2.38, 2.47, 2.47]}, "guest_Voronoi_volume_A3": 15.2, "largest_move_of_the_host_A": 0.58, "guest_Bader_charge_e": -1.35, "segregation_energy_eV": -0.97}}, {"form": "in place of Ni, 3.4 Å from the plane (the tightest site)", "such_places_per_nm2": 8.31, "r²SCAN": {"site_without_the_guest": {"neighbours": "8 Si at a mean 2.34 Å", "Voronoi_volume_A3": 11.1}, "guest_to_neighbours_A": {"Si": [2.35, 2.36, 2.4, 2.4, 2.49, 2.54, 2.55, 2.66]}, "guest_Voronoi_volume_A3": 13.0, "largest_move_of_the_host_A": 0.25, "guest_Bader_charge_e": -1.42}}], "lowest_form": {"segregation_energy_eV": {"r²SCAN": -1.52, "PBEsol": -1.19, "RPBE": -1.2}, "agreement": "The methods agree on the sign. In r²SCAN, PBEsol and RPBE the boundary binds the guest. They span 0.33 eV, or 22% of the largest."}, "structure": {"about": "The lowest form at the boundary, relaxed in r²SCAN, in Å, from the guest outwards. The boundary is normal to z.", "cell": [[5.713, -6.316, 0.0], [5.713, 6.316, 0.0], [0.0, 0.0, 23.364]], "atoms": "P 0.00 0.00 0.00; Si 0.03 -1.04 -2.04; Si -1.91 0.87 -0.96; Si 0.12 -2.16 0.83; Si 1.92 0.87 -0.98; Si 0.39 1.33 2.00; Si 0.11 2.96 0.23; Si 2.45 -0.04 2.12; Si -1.70 -0.14 2.78; Ni 0.05 -3.19 -1.30; Ni -1.90 -0.32 -3.04; Ni 1.96 -0.33 -3.05; Ni -1.74 -2.42 2.15; Ni 3.74 0.40 0.16; Ni 2.09 -2.43 2.09; Ni -3.81 0.40 0.15; Ni -1.77 3.20 -1.18; Si 0.19 -1.86 3.44; Ni 1.91 3.21 -1.20; Si -1.86 -3.60 0.02; Si -1.90 -2.60 -2.47; Si -3.19 1.53 2.05; Si 1.99 -3.58 -0.04; Ni 0.03 0.43 4.08; Si 2.01 -2.60 -2.47; Si -3.67 -1.83 0.80; Si -1.82 2.00 -3.24; Si -3.80 -0.83 -1.75; Si 0.03 0.25 -4.26; Si 1.94 2.00 -3.25; Si 3.86 -0.84 -1.74; Si 3.97 -1.81 0.81; Si 0.06 3.75 -2.49; Ni 0.15 4.11 2.23; Si 0.10 2.78 4.20; Ni 0.06 2.55 -4.45; Si -3.67 -1.86 3.47; Si -1.30 -4.86 2.10; Si 0.05 -4.36 -3.29; Ni -3.72 0.42 4.01; Si -5.12 0.05 2.10; Ni 3.76 0.45 4.04; Si 3.95 -1.79 3.47; Si -1.88 -1.49 -5.03; Si -0.01 -5.49 -0.97; Si 1.95 -1.50 -5.04; Si -1.85 0.97 5.20; Si 1.93 0.97 5.20; Si -3.79 0.26 -4.24; Si 3.84 0.26 -4.25; Si -1.83 -3.56 4.22; Si 2.01 -3.54 4.20; Si 0.09 -0.77 5.99; Ni -1.86 -3.74 -4.45; Ni 1.98 -3.75 -4.44; Ni 0.09 -3.04 5.45; Ni 0.03 -0.94 -6.25; Si 0.05 -3.21 -5.72; Ni -1.83 3.29 5.46; Si 0.08 1.41 -6.55; Ni 1.99 3.31 5.48; Ni 0.02 5.98 -3.06; Si -1.85 3.11 -5.73; Si 1.95 3.11 -5.74; Si 0.03 4.81 -5.02; Si -3.75 -0.75 5.97; Si 3.86 -0.75 5.95; Ni -3.79 -0.94 -6.24; Si -1.82 -2.49 6.68; Ni 3.84 -0.94 -6.25; Si 1.98 -2.49 6.69; Si 0.04 -5.39 5.12; Ni -1.84 -0.23 7.22; Ni 1.97 -0.24 7.25; Si -3.72 1.42 -6.53; Si 0.07 3.83 6.68; Si 3.89 1.42 -6.53; Si -1.90 -0.39 -7.51; Si 1.92 -0.39 -7.51; Si -1.83 2.08 7.47; Si 1.98 2.07 7.47; Ni -1.79 1.95 -7.65; Ni 2.02 1.95 -7.65; Si 0.06 0.32 8.44; Si -0.08 -2.10 -8.26; Si 0.07 -4.25 7.45; Ni 0.11 -4.36 -7.65; Ni 0.07 2.63 8.64; Si -3.76 0.32 8.42; Si 3.87 0.32 8.43; Si 3.73 -2.10 -8.26; Ni 0.05 6.09 7.21; Si 1.82 4.22 -8.26; Si -1.85 -1.44 9.20; Si 1.95 -1.44 9.21; Si 0.01 5.93 -7.51; Ni -1.83 -3.68 8.64; Ni 1.97 -3.69 8.64; Si 1.35 0.94 -9.59; Ni 1.80 -1.51 -9.59; Si -0.52 2.44 -9.59; Ni -2.01 -1.51 -9.59; Si -2.46 0.94 -9.59; Si 0.05 4.88 9.19; Si 0.06 -3.17 9.92; Si 3.29 2.44 -9.59; Si 1.38 -3.87 -9.59; Ni 0.04 -0.91 10.43; Si -1.84 3.15 9.92; Si 1.97 3.15 9.92; Ni -0.10 4.80 -9.59; Si 0.09 1.45 10.71; Si -0.55 -5.37 -9.59; Ni -3.77 -0.90 10.42; Si -0.08 -2.10 -10.93; Ni 3.86 -0.90 10.42; Si -3.72 1.45 10.71; Si 3.90 1.45 10.71; Si 3.73 -2.10 -10.93; Si -1.89 -0.38 -11.68; Ni -1.79 1.95 -11.54; Si 1.93 -0.38 -11.68; Si 1.82 4.22 -10.93; Ni 2.02 1.95 -11.54; Ni 0.11 -4.36 -11.54; Si 0.02 5.94 -11.68"}, "run_times": ["relaxations with the learned potential PET-MAD, which propose the guest's sites, 2 runs (96 to 126 atoms): 67 to 293 s each on 16 vCPUs (AMD EPYC, Intel Xeon).", "r²SCAN relaxation, 14 runs (96 to 126 atoms): 52 to 515 s each on 8 vCPUs (AMD EPYC, Intel Xeon).", "r²SCAN single point, with a search for lower electronic states, in the DFT code, 2 runs (96 atoms): 416 to 523 s each on 8 vCPUs (AMD EPYC).", "PBEsol stresses of the perfect crystal, for its lattice, in the DFT code (3 atoms): 6 s on 16 vCPUs (AMD EPYC).", "PBEsol single point, with a search for lower electronic states, in the DFT code, 4 runs (96 to 126 atoms): 155 to 440 s each on 8 vCPUs (AMD EPYC).", "RPBE stresses of the perfect crystal, for its lattice, in the DFT code (3 atoms): 6 s on 16 vCPUs (AMD EPYC).", "RPBE single point, with a search for lower electronic states, in the DFT code, 4 runs (96 to 126 atoms): 210 to 376 s each on 8 vCPUs (AMD EPYC).", "r²SCAN single point, with a search for lower electronic states, in the DFT code (126 atoms): 53 s on one H200.", "r²SCAN single point, with a search for lower electronic states, in the DFT code, 3 runs (126 atoms): 267 to 407 s each on 16 vCPUs (AMD EPYC, Intel Xeon)."]}